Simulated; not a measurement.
{"formula": "NbNiZn", "space_group": "Pmma", "property": "plasma frequency and Fermi velocity", "method": {"name": "r²SCAN", "program": "The DFT code and BoltzTraP2 26.3.1", "known_error": "In our tests on 28 metals, its plasma frequencies missed the measured ones by 13% in the median and were mostly too high, most of all in the magnets Fe and FeSn, at 1.7 and 2.6 times the measured."}, "notes": ["BoltzTraP2 interpolated the bands from 402 irreducible k-points. The sums over the Fermi surface are at 300 K, without spin–orbit coupling. The plasma frequency is Drude's, unscreened. All electrons are taken to have one mean free path λ, which isn't calculated. Correlations that make electrons heavier are left out."], "structure": {"cell": {"a": 4.222, "b": 2.687, "c": 7.359}, "sites": [["Nb", "2e", 0.25, 0, 0.2167], ["Ni", "2f", 0.25, 0.5, 0.9105], ["Zn", "2f", 0.25, 0.5, 0.581]], "relaxed_in": "r²SCAN", "starting_structure": "a calculated one from the Alexandria database"}, "values": {"plasma_frequency_eV": 4.17, "rms_fermi_velocity_1e5_m_per_s": 4.61, "resistivity_times_mean_free_path_1e-16_ohm_m2": 14.2, "lowest_plasma_frequency_eV": 1.81, "highest_plasma_frequency_eV": 6.2, "resistivity_times_mean_free_path_along_best_axis_1e-16_ohm_m2": 7.02, "resistivity_times_mean_free_path_along_worst_axis_1e-16_ohm_m2": 56.0}, "ground_state": {"method": "r²SCAN", "program": "dft", "energy_above_hull_meV_per_atom": 46, "magnetic_order": "none"}, "notes_on_the_results": {"notes": ["The plasma frequency is 6.20 eV along b, 3.24 along a and 1.81 along c, with a root mean square of 4.17. On their own k-mesh, these sums have 0.44 states per eV and atom at the Fermi level.", "The resistivity times λ is 7.02 × 10⁻¹⁶ Ω m² along b, 19.4 along a and 56.0 along c, with a harmonic mean of 14.2."]}, "run_times": {"this_property": ["r²SCAN single point with band energies, 2 runs (6 atoms, 504 k-points): 25 s (bands at 165 k-points) and 39 s (bands at 320 k-points) on 4 vCPUs (Intel Xeon).", "r²SCAN single point with band energies (6 atoms, 504 k-points, bands at 402 k-points): 10 s on 16 vCPUs (Intel Xeon).", "BoltzTraP2, band interpolation and Boltzmann transport, 2 runs (6 atoms): 4 s (5 bands, 165 irreducible k-points) and 7 s (6 bands, 402 irreducible k-points) on 4 vCPUs (AMD EPYC).", "Together these used 7.7 vCPU-minutes."]}}